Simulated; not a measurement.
{"formula": "AuSbO3", "space_group": "C2/m", "property": "Bader charges", "method": {"name": "r²SCAN, with Bader's analysis of the density", "program": "our DFT code", "known_error": "In our tests on over 100 crystals, our DFT code's and VASP's mean charges of an element differed by 0.01 e in the median, and by about 0.3 e at most, in perchlorates, where our DFT code's match a calculation with all the electrons."}, "notes": ["A Bader charge is not an oxidation state: in a salt it's usually smaller, and in an alloy it also counts how the atoms share the space.", "Our own script averages the atoms' charges, and gives any maximum of the density on a bond between two like atoms of a non-metal or metalloid to those atoms.", "Electrons between the atoms, as in an electride, count as an atom's unless the density has a maximum there.", "The values leave out spin–orbit coupling."], "caution": "The crystal's structure or ground state is in some doubt; see the notes after the results.", "structure": {"cell": {"a": 5.394, "b": 9.218, "c": 6.471, "beta": 105.76}, "sites": [["Au", "4g", 0, 0.1813, 0], ["Sb", "4h", 0, 0.34, 0.5], ["O", "4i", 0.4458, 0, 0.6832], ["O", "8j", 0.1294, 0.1893, 0.329]], "relaxed_in": "r²SCAN", "starting_structure": "a calculated one from the Open Quantum Materials Database"}, "values": {"mean_charges_e": {"Au": 0.52, "Sb": 3.03, "O": -1.18}, "mean_basin_volumes_Å3": {"Au": 25.2, "Sb": 9.2, "O": 14.3}}, "ground_state": {"method": "r²SCAN", "program": "our DFT code", "energy_above_hull_meV_per_atom": 40, "magnetic_order": "none"}, "notes_on_the_results": {"notes": ["The remaining notes are on the crystal's structure and ground state.", "The ground state's bands, in r²SCAN, touch or overlap only slightly, and that functional can close a real gap."]}, "run_times": {"this_property": ["Our DFT code, r²SCAN single point with Bader charges (10 atoms, 567 k-points): 10 s on 16 vCPUs (AMD EPYC)."]}}